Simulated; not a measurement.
{"formula": "Ti2Nb3B6", "space_group": "Cmmm", "property": "optical response and colour of a metal", "method": {"name": "r²SCAN", "program": "dft", "known_error": "In our tests on 21 metals, its reflectance near 633 nm missed the measured one by 4 percentage points in the median, but by 19 to 28 in copper, TiN and AuAl₂, and in an earlier test by 38 in VN."}, "notes": ["The spectrum is that of independent particles, without local fields or spin–orbit coupling. The free electrons' damping isn't calculated, but taken as 0.1 eV. The transitions between bands are smeared by 0.1 eV, and their lifetimes, which would smooth peaks and dips, are left out.", "A reflectance is a flat surface's at normal incidence, and the colour is that of its mirror reflection in daylight. They and ε are means over polarisations. The film is free-standing and has that mean ε, and the sunlight is AM1.5G. The sphere is far smaller than the wavelength, and a value for a range is a mean over photon energy.", "The lowest plasmon is taken as the first energy at which ε₁ rises through zero with an ε₂ under 2, or under 5 if that zero is sharp. The strongest peak of energy loss can lie far higher. Over 8 eV ε₁ often grazes zero, so the plasmon can be many eV wide, and another zero could have counted. Its energy hasn't been tested against measurement."], "values": {"unscreened_plasma_energy_of_free_electrons_eV": 3.63, "least_unscreened_plasma_energy_over_polarisations_eV": 2.97, "polarisation_of_plasmon_and_onset": "along a", "lowest_plasmon_eV": 22.13, "interband_onset_eV": null, "reflectance_percent": {"450 nm": 45, "550 nm": 48, "633 nm": 51, "650 nm": 52}, "permittivity_at_633_nm": {"ε1": 2.8, "ε2": 19}, "interband_ε2": {"0.5 eV": 55, "0.75 eV": 46, "1 eV": 36, "1.25 eV": 30, "1.5 eV": 26, "2 eV": 19, "3 eV": 16, "5 eV": 12}, "colour_CIELAB": {"L*": 75, "a*": 2, "b*": 3, "C*": 4}, "sunlight_absorbed_by_an_opaque_piece_percent": 45, "daylight_through_a_10_nm_film_percent": 26, "width_of_hyperbolic_range_eV": 0.0, "absorption_of_a_small_sphere_in_water_um2_per_um3": {"400 to 700 nm": 13, "700 to 1350 nm": 5.0}, "mean_interband_ε2_from_800_to_2500_nm": 38}, "structure": {"cell": {"a": 3.1, "b": 22.607, "c": 3.285}, "sites": [["Ti", "4i", 0, 0.3864, 0], ["Nb", "2a", 0, 0, 0], ["Nb", "4j", 0, 0.1932, 0.5], ["B", "4i", 0, 0.2721, 0], ["B", "4j", 0, 0.0819, 0.5], ["B", "4j", 0, 0.4597, 0.5]], "relaxed_in": "r²SCAN", "starting_structure": "a calculated one from the Open Quantum Materials Database"}, "ground_state": {"method": "r²SCAN", "program": "dft", "energy_above_hull_meV_per_atom": 19, "magnetic_order": "none"}, "notes_on_the_results": {"notes": ["The free electrons' plasma energy is 3.63 eV (4.4 along a, 3.0 along b and 3.4 along c). The plasmon is given for light polarised along a, where the crystal conducts best. That polarisation's ε₁ first rises through zero at 1.54 eV, but with an ε₂ of 20 that is too damped to count as a plasmon. The lowest zero that is sharp, or has little loss, is the plasmon at 22.13 eV.", "For light polarised along a, the ε₂ of the transitions between bands is already over 1 at 0.3 eV, the lowest energy that is looked at, so no onset is given. A clear window, in which it stays under 1 just above the plasmon, is looked for only where the plasmon lies under 5 eV.", "At 633 nm, by axis, ε is 3.4 + 20i along a, −0.19 + 19i along b and 5.1 + 19i along c. Depending on the polarisation, it reflects 51% along a, 53% along b and 49% along c, a contrast of 4 points.", "The absorption of a small sphere of it in water has no strong, clear peak between 0.5 and 5 eV, but rises to 42 μm² per μm³ by 5 eV. The sphere's plasmon needs ε₁ near −3.5 and a small ε₂.", "From 0.40 eV to 1.97 eV, ε₁ is negative for one polarisation and positive for another, and that is the widest of several such stretches. But to count as hyperbolic it has to be larger in size than ε₂ in both, and no such range is 0.05 eV wide. Within that stretch it comes nearest at 1.12 eV, where ε is −7.5 + 28i along a, 0.95 + 40i along b and 8.6 + 33i along c."]}, "run_times": {"this_property": ["r²SCAN single point with independent-particle optics (11 atoms, 630 k-points, 315-point k-mesh for the optics, 106 bands, k·p interpolation between the k-points): 74 s on 4 vCPUs (AMD EPYC)."]}}